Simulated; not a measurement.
{"formula": "Nb2IrSi2", "space_group": "C2/m", "property": "Mössbauer parameters", "of": {"nucleus": "193Ir"}, "method": {"name": "r²SCAN", "program": "dft", "known_error": "These runs use's own PAW data, which differ from the ground state's."}, "notes": ["Spin–orbit coupling is left out, which can move the gradients at and beside Ir. In our tests it moved some heavy elements' by next to nothing, and Bi's in Bi₂Se₃ by over half."], "values": {"sites": {"Ir": {"isomer_shift_mm_per_s": 0.24, "quadrupole_splitting_mm_per_s": 1.91, "Vzz_1e21_V_per_m2": 11.5, "asymmetry": 0.71, "Vzz_axis": "at 79° to its shortest bond (to Si)"}}}, "structure": {"cell": {"a": 10.043, "b": 3.79, "c": 9.169, "beta": 119}, "sites": [["Nb", "4i", 0.021, 0, 0.1834], ["Nb", "4i", 0.188, 0, 0.5992], ["Ir", "4i", 0.2865, 0, 0.1365], ["Si", "4i", 0.3664, 0, 0.9303], ["Si", "4i", 0.4733, 0, 0.614]], "relaxed_in": "r²SCAN", "starting_structure": "a calculated one from the Alexandria database"}, "ground_state": {"method": "r²SCAN", "program": "dft", "energy_above_hull_meV_per_atom": 88, "magnetic_order": "none"}, "notes_on_the_results": {"notes": ["The parameters are for atoms at rest. Velocities are for the γ ray of 73 keV. The splitting has the sign of eQVzz, for the ground level's tabulated quadrupole moment Q of +751 mb (Stone, IAEA, INDC(NDS)-0833, 2021).", "By Löwdin's projections in the DFT code, Ir's d orbitals hold 8.09 electrons, and dxy + dx²−y² − (dxz + dyz)/2 − dz² is +0.03, with z along the axis of Vzz. These counts move charge from anions to cations, so they compare only between sites with like neighbours, and to about 0.03 electron. A positive imbalance makes Vzz more positive, but uneven p orbitals, which aren't counted, often outweigh it.", "The isomer shift is against Ir metal, from the density at the nucleus by a straight line that is fitted to the measured shifts of 7 sites. So few sites make the known error itself unsure, and five of them are complex ions, which we calculated in salts of our own choice."]}, "run_times": {"this_property": ["r²SCAN single point with electric field gradients (10 atoms, 2,688 k-points): 44 s on 16 vCPUs (Intel Xeon).", "r²SCAN single point with electric field gradients on a coarser k-mesh as a check (10 atoms, 1,280 k-points): 52 s on 4 vCPUs (Intel Xeon).", "r²SCAN single point (10 atoms, 675 k-points): 14 s on 16 vCPUs (AMD EPYC).", "Together these used 19 vCPU-minutes."]}}